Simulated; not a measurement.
{"material": "amorphous As₁₈P₉Se₅₂Te₂₁", "family": "infrared chalcogenide glasses", "design": {"base": "Se", "second": "As", "second_percent": 18, "third": "Te", "third_percent": 21, "fourth": "P", "fourth_percent": 9}, "nominal_atomic_percent": {"As": 18.0, "P": 9.0, "Se": 52.0, "Te": 21.0}, "method": "One cell of this glass, which learned potentials quenched from the melt and DFT then relaxed. One cell's values scatter about the glass's. The melts were cooled under a load, which was chosen to bring six trial glasses near their measured densities. So fast a quench leaves more disorder than a real glass has, and the composition may really crystallise or unmix. VASP then calculated the cells in r²SCAN+rVV10 at one k-point, without spin. A cell counts as relaxed if no force is over 0.15 eV/Å. A learned potential proposes how the ions follow a strain or a field, and directions in which it slides are pinned. That can leave one cell's modulus a fifth too high. The moduli are Voigt's averages, an upper bound. Neighbours are counted within 0.4 Å of the sum of their covalent radii but not across four-membered rings, and their means are over the atoms. The mean bond length averages each kind of bond's median. The formation energy is from the elements' crystals and molecules, whose runs had their own cutoff and k-meshes, with no correction. The electrons' responses are plain r²SCAN's. The spectrum is of independent electrons on a finer mesh, with the empty bands raised by HSE06's shift. Tauc's line is fitted where α is 100,000 to 400,000 per cm. The index is at 1550 nm, from that spectrum alone. The index leaves out the defects' absorption, below the Tauc gap or under 0.25 eV in r²SCAN. A nearly gapless cell's index can be a fifth from the others'.", "check_against_measurements": {"summary": "Against measurements on chalcogenide films and glasses, this method's mean error, and its root-mean-square error in a change, were: density 3% low and 4% (32 cases, and 1 with no value); Young's modulus 14% low and 20% (32 cases); index 7% high and 11% (18 cases); dielectric constant κ 4% high and 24% (8 cases, and 2 with no value); Tauc gap 22% low and 29% (27 cases). Over amorphous materials of all sorts, they were 1% high and 2% for 50 bond lengths, and 1% high and 13% for 53 coordination numbers. Between like materials the Tauc gap did no better than predicting no change. There were too few cases to judge dielectric constant κ. No formation energy or thermal conductivity was compared.", "properties": {"density": {"bar": "met", "least_change_taken_as_resolved": "10%"}, "Young's modulus": {"bar": "missed, with an error in a change of 20%, against a bar of 13% and 44% for predicting no change", "least_change_taken_as_resolved": "22%"}, "refractive index": {"bar": "missed, with an error in a change of 11%, against a bar of 3.5% and 22% for predicting no change", "least_change_taken_as_resolved": "13%"}, "mean bond length": {"bar": "missed, with an error in a change of 2.7% among films, against a bar of 2% and 22% for predicting no change", "least_change_taken_as_resolved": "4%"}, "mean coordination number": {"bar": "missed, with an error in a change of 13% (15% among films), against a bar of 10% and 69% for predicting no change", "least_change_taken_as_resolved": "17%"}}, "failed": {"Tauc gap, between like materials": "an error in a change of 29%, against a bar of 9% and 24% for predicting no change"}}, "atoms_in_the_cell": {"As": 17, "P": 9, "Se": 50, "Te": 20}, "density_g_per_cm3": 4.647, "youngs_modulus_gpa": 18.546, "mean_coordination": 2.292, "mean_bond_length_angstrom": 2.458, "formation_energy_ev_per_atom": 0.018, "bulk_modulus_gpa": 14.406, "shear_modulus_gpa": 7.214, "failures": [], "structure_from_the_learned_potential": {"cubic_cell_side_angstrom": 14.208, "positions_angstrom": {"As": [[11.088, 4.489, 13.592], [0.161, 7.646, 14.078], [4.774, 2.876, 2.763], [0.75, 2.65, 6.74], [11.876, 11.028, 6.739], [10.688, 10.801, 12.169], [2.191, 5.795, 12.208], [1.306, 1.093, 3.964], [10.025, 4.784, 5.727], [2.96, 2.652, 13.764], [1.055, 5.368, 8.841], [9.306, 4.361, 10.818], [13.526, 1.239, 0.727], [7.407, 11.443, 1.017], [6.766, 14.029, 3.553], [4.209, 8.734, 3.46], [8.086, 2.054, 8.263]], "P": [[10.388, 8.203, 6.548], [0.251, 10.597, 1.839], [9.858, 7.661, 12.703], [8.258, 8.194, 11.089], [3.414, 14.168, 11.508], [13.283, 12.094, 0.628], [6.609, 3.684, 5.656], [2.405, 8.127, 0.523], [3.376, 0.407, 8.337]], "Se": [[0.078, 5.54, 11.035], [4.535, 4.077, 0.692], [6.246, 7.363, 11.732], [9.806, 2.703, 12.602], [4.106, 11.972, 11.607], [3.903, 8.557, 7.134], [9.968, 9.446, 14.057], [10.12, 3.112, 8.916], [6.591, 1.552, 1.85], [2.48, 7.287, 2.633], [3.162, 7.177, 10.427], [2.076, 2.247, 8.732], [4.585, 7.216, 5.313], [7.429, 9.594, 5.276], [0.77, 13.538, 0.198], [13.859, 2.505, 12.928], [5.928, 9.322, 8.135], [7.835, 5.363, 6.595], [11.988, 9.188, 5.171], [4.888, 0.945, 9.98], [8.914, 1.124, 6.211], [3.381, 3.766, 11.651], [0.409, 11.162, 3.886], [8.968, 7.199, 9.333], [4.439, 0.66, 13.414], [9.82, 6.22, 3.824], [5.957, 4.781, 3.688], [13.455, 14.01, 3.971], [10.907, 9.512, 8.355], [11.044, 3.497, 1.559], [0.287, 6.296, 5.359], [13.181, 11.007, 12.863], [2.934, 13.85, 3.052], [0.211, 5.424, 0.609], [5.66, 12.156, 2.445], [0.063, 11.128, 7.221], [0.87, 2.536, 2.078], [2.274, 10.358, 0.743], [13.28, 8.705, 1.786], [6.98, 3.728, 10.968], [5.972, 9.667, 0.113], [4.518, 0.806, 6.39], [9.093, 6.006, 13.98], [4.938, 3.748, 7.139], [8.995, 13.791, 2.602], [11.692, 7.322, 11.707], [11.316, 6.218, 7.185], [13.467, 3.899, 8.111], [12.254, 1.756, 4.627], [8.051, 10.345, 11.109]], "Te": [[5.862, 5.693, 9.797], [14.08, 13.179, 10.509], [8.081, 14.084, 9.789], [3.689, 12.742, 5.301], [5.773, 11.836, 7.766], [10.316, 11.88, 3.698], [0.346, 7.622, 7.582], [11.393, 0.5, 6.858], [0.147, 13.63, 7.721], [2.236, 4.664, 5.668], [12.368, 0.978, 11.255], [8.054, 12.011, 6.064], [8.717, 9.606, 3.067], [10.099, 13.054, 13.434], [1.254, 8.948, 10.786], [2.634, 11.065, 9.684], [6.22, 7.868, 1.891], [12.06, 5.572, 2.641], [10.674, 13.246, 9.522], [7.412, 13.199, 13.124]]}}, "structure_relaxed_by_dft": {"cubic_cell_side_angstrom": 14.223, "positions_angstrom": {"As": [[11.0, 4.526, 13.863], [0.152, 7.616, 14.178], [4.88, 2.939, 2.662], [0.737, 2.678, 6.621], [11.81, 11.071, 6.803], [10.585, 10.696, 12.048], [2.085, 5.732, 12.231], [1.29, 1.026, 3.927], [10.037, 4.839, 5.695], [3.064, 2.568, 13.708], [0.988, 5.288, 8.909], [9.264, 4.343, 11.056], [13.574, 1.201, 0.699], [7.464, 11.314, 0.949], [6.935, 14.16, 3.425], [4.145, 8.634, 3.529], [8.106, 2.227, 8.369]], "P": [[10.217, 8.239, 6.634], [0.261, 10.659, 1.772], [9.802, 7.6, 12.852], [8.177, 8.16, 11.273], [3.602, 14.144, 11.409], [13.358, 12.073, 0.437], [6.569, 3.605, 5.578], [2.418, 8.071, 0.578], [3.428, 0.312, 8.211]], "Se": [[14.177, 5.44, 11.082], [4.567, 4.107, 0.59], [6.113, 7.371, 11.86], [9.745, 2.719, 12.855], [4.375, 11.992, 11.427], [3.91, 8.432, 7.253], [10.113, 9.425, 14.096], [10.144, 3.108, 9.137], [6.711, 1.645, 1.725], [2.481, 7.124, 2.674], [3.002, 7.127, 10.483], [2.085, 2.118, 8.61], [4.655, 7.159, 5.397], [7.143, 9.821, 4.822], [0.809, 13.559, 0.078], [13.911, 2.647, 13.012], [5.872, 9.229, 8.302], [7.818, 5.153, 6.675], [11.782, 9.234, 5.2], [4.929, 1.002, 9.807], [8.931, 1.334, 6.315], [3.352, 3.75, 11.604], [0.289, 11.316, 3.821], [8.844, 7.181, 9.482], [4.68, 0.727, 13.239], [9.858, 6.431, 3.928], [6.086, 4.806, 3.645], [13.427, 13.988, 4.011], [10.962, 9.475, 8.442], [11.116, 3.557, 1.82], [0.363, 6.524, 5.475], [13.228, 10.918, 12.758], [2.914, 13.777, 2.984], [0.229, 5.443, 0.904], [5.81, 12.249, 2.342], [14.205, 11.218, 7.203], [0.902, 2.489, 2.048], [2.342, 10.311, 0.831], [13.319, 8.754, 1.841], [6.932, 3.698, 11.12], [5.996, 9.535, 0.19], [4.528, 0.65, 6.252], [9.001, 6.021, 14.209], [4.876, 3.718, 7.026], [9.189, 13.993, 2.554], [11.589, 7.133, 11.808], [11.142, 6.256, 7.303], [13.44, 3.813, 8.051], [12.403, 1.894, 4.752], [8.002, 10.351, 11.3]], "Te": [[5.859, 5.682, 9.935], [14.029, 13.382, 10.475], [8.153, 13.854, 9.508], [3.502, 12.656, 5.215], [5.771, 11.677, 7.608], [10.33, 11.929, 3.588], [0.2, 7.554, 7.813], [11.439, 0.599, 6.848], [0.203, 13.723, 7.675], [2.243, 4.758, 5.763], [12.461, 1.264, 11.366], [8.08, 11.912, 6.021], [8.709, 9.692, 2.819], [10.238, 13.048, 13.184], [1.289, 9.095, 11.121], [2.592, 11.058, 9.769], [6.175, 7.734, 2.006], [12.163, 5.722, 2.712], [10.814, 13.182, 9.554], [7.767, 13.738, 12.405]]}}, "run_times": ["melt and quench on a learned NEP in LAMMPS, and an anneal on PET-MAD-S 1.6, 6 runs (96 to 104 atoms): 1,105 to 1,233 s each on 4 vCPUs (AMD EPYC).", "r²SCAN+rVV10 relaxation in VASP, 6 runs (96 to 104 atoms): 532 to 5,902 s each on 16 vCPUs (AMD EPYC, Intel Xeon).", "r²SCAN response to a field in VASP, with no result: 72 s on 16 vCPUs (Intel Xeon).", "r²SCAN+rVV10 elastic constants in VASP, 6 runs (96 to 104 atoms): 819 to 2,232 s each on 16 vCPUs (AMD EPYC, Intel Xeon).", "HSE06 levels in VASP, 4 runs (96 to 104 atoms): 194 to 531 s each on 16 vCPUs (AMD EPYC, Intel Xeon).", "r²SCAN optical spectrum in VASP, 4 runs (96 to 104 atoms): 365 to 924 s each on 16 vCPUs (AMD EPYC, Intel Xeon).", "r²SCAN response to a field in VASP, 3 runs (96 to 104 atoms): 1,322 to 6,285 s each on 16 vCPUs (AMD EPYC, Intel Xeon).", "r²SCAN+rVV10 force constants in VASP, 3 runs (96 to 104 atoms): 401 to 700 s each on 16 vCPUs (AMD EPYC, Intel Xeon)."]}